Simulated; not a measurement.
{"film": "amorphous In–Ga–Zn oxide (In:Ga:Zn = 2:1:1)", "defect": "one H in an oxygen vacancy", "method": "Plane-wave PAW DFT in VASP 6.6.1, with the potentials In_d, Ga_d_GW, Zn, O and H, at 450 eV, in a periodic amorphous cell of about 72 metal atoms, made self-consistent at the one k-point (¼, ¼, ¼). Each run begins with a rough one in PBEsol, which in a charged cell gives a BRMIX warning, as it starts from neutral atoms. Every run is a single point at a structure that r²SCAN relaxed in our DFT code, in a cell that a learned potential had quenched. A defect's structure is a minimum from a search about one site. It needn't be the lowest there, nor its charge the stable one. The cell has one defect for about 100 O, and a uniform background cancels any charge. Its O are matched to the perfect film's by the least movement, which also names any vacant site, and a distance from the defect is from the nearest of that site and its H. r²SCAN and LAK are meta-GGAs, and HSE06 is a screened hybrid. A quadrupole coupling, as NMR sees it, is C_Q = eQV_zz/h, where V_zz is the largest principal value in size of the electric field gradient at the nucleus, with the atoms at rest and no spin. η is that tensor's asymmetry, from 0 to 1, and near 1 the sign of C_Q means little. Q is 2.85783 for ²H, −25.58 for ¹⁷O, 772 for ¹¹⁵In, 107 for ⁷¹Ga and 122 for ⁶⁷Zn, in mb (Pyykkö, Mol. Phys. 116, 1328, 2018), the last good to 8%. The cores are frozen, so their polarisation is left out. The atoms described are any H, any hydroxyl's O, the nearest metal to any H on metal and, where electrons are trapped, the nearby metal or pair of metals whose spheres gain most s electrons in r²SCAN. Beside an H, those must also match the metals that hold the electrons in our DFT code. If that leaves no O or no metal, the most changed one is added, which is that within 4 Å whose 1s level the defect moves most, up or down. In, Ga and Zn count as bonded to O within 2.65, 2.35 and 2.5 Å, and to H within 2.45, 2.2 and 2.25, and H to O within 1.3. Sites with no such form, which can be most of them, give no value. Two sites that lead to one form count once, and a quantity is over those that have it in all its methods.", "film's_making": "The film is modelled by 8 cubic, periodic and stoichiometric cells of 171 atoms, with no surface and no hydrogen of their own. A learned potential cooled each from a melt, at 10 K/ps from 1,900 to 700 K, at no pressure. r²SCAN relaxed the cells to zero pressure, though a cube keeps a shear stress of about 1 GPa, and aged them: it put a vacancy (neutral, and +2) or a proton at each O, or a hydride beside each metal atom, relaxed, undid that and relaxed again, and kept any form that was over 0.04 eV lower with no O–O or metal–metal bond. A wider search can still find lower ones. A sputtered or ALD film isn't made so, and its structure may differ.", "known_errors": "Against PySCF's r²SCAN with all electrons in 11 small molecules, the gradients at In, Ga and Zn were on average 10 to 12% too small with the usual potentials, and 2 to 4% with semicore ones, which free the next s and p shells. With either they were about 4% too small at O, and 3% too large at H. In four cells of amorphous InGaZnO₄, semicore potentials raised In's by 10%, Ga's by 9% and Zn's by 4%. No value here is corrected for that. In five defects' cells with the usual potentials, a cutoff of 600 eV or four k-points moved an element's in r²SCAN by under 1% on average. No larger cell was tried, and no second code has repeated a film.", "lab_check": "Against seven measured couplings of Zn, Ga and O in crystalline oxides and hydroxides, r²SCAN's median miss was 20%, which misses our bar of 15%, LAK's 20% and HSE06's 18%. r²SCAN's were 20 to 26% too small at three Ga, 43% at the one Zn, and up to 17% too large at three O. With semicore potentials, which we tried afterwards, its median miss was 18%. We found none at In or H, or in a film.", "summary_of": "Quadrupole couplings", "density_g/cm³": 6.1, "cells": 8, "the size of ²H's C_Q at an H on metal at charge +1, in MHz": {"values": 24, "how_many_of_those_are_of_a_form_that": {"leaves a lasting rearrangement of the film": 4}, "mean": {"r²SCAN": 0.052, "LAK": 0.054, "HSE06": 0.053}, "standard_deviation": {"r²SCAN": 0.017, "LAK": 0.018, "HSE06": 0.018}, "least": {"r²SCAN": 0.021, "LAK": 0.022, "HSE06": 0.022}, "most": {"r²SCAN": 0.084, "LAK": 0.086, "HSE06": 0.087}, "mean_by_the_atom's_neighbours,_or_for_a_hydroxyl's_H_by_its_O's": {"GaZn (3 values)": {"r²SCAN": 0.067, "LAK": 0.069, "HSE06": 0.069}, "In2 (4 values)": {"r²SCAN": 0.048, "LAK": 0.05, "HSE06": 0.049}, "In2Zn (4 values)": {"r²SCAN": 0.03, "LAK": 0.032, "HSE06": 0.032}, "InGa (4 values)": {"r²SCAN": 0.065, "LAK": 0.068, "HSE06": 0.067}, "InZn (3 values)": {"r²SCAN": 0.062, "LAK": 0.064, "HSE06": 0.064}}}, "the size of ²H's C_Q at an H on metal at charge −1 (with two electrons trapped on metals), in MHz": {"values": 34, "how_many_of_those_are_of_a_form_that": {"is shallow in r²SCAN, and may ionise in a larger cell": 26, "lies over another that a wider search found at its site": 21, "is of a sort that in HSE06 is almost never as stable as charge +1, except in Ga-rich films with no In": 34, "leaves a lasting rearrangement of the film": 6, "relaxes to another structure in HSE06": 3}, "mean": {"r²SCAN": 0.059, "LAK": 0.062, "HSE06": 0.061}, "standard_deviation": {"r²SCAN": 0.018, "LAK": 0.019, "HSE06": 0.019}, "least": {"r²SCAN": 0.025, "LAK": 0.026, "HSE06": 0.026}, "most": {"r²SCAN": 0.093, "LAK": 0.096, "HSE06": 0.096}, "mean_by_the_atom's_neighbours,_or_for_a_hydroxyl's_H_by_its_O's": {"In (3 values)": {"r²SCAN": 0.056, "LAK": 0.058, "HSE06": 0.057}, "In2 (5 values)": {"r²SCAN": 0.052, "LAK": 0.054, "HSE06": 0.053}, "InGa (5 values)": {"r²SCAN": 0.067, "LAK": 0.07, "HSE06": 0.069}, "InZn (7 values)": {"r²SCAN": 0.059, "LAK": 0.061, "HSE06": 0.061}, "InZn2 (3 values)": {"r²SCAN": 0.041, "LAK": 0.042, "HSE06": 0.042}}}, "the size of ¹¹⁵In's C_Q at a metal with a share of the trapped electrons at charge −1 (with two electrons trapped on metals), in MHz": {"values": 33, "how_many_of_those_are_of_a_form_that": {"is shallow in r²SCAN, and may ionise in a larger cell": 27, "lies over another that a wider search found at its site": 18, "is of a sort that in HSE06 is almost never as stable as charge +1, except in Ga-rich films with no In": 33, "leaves a lasting rearrangement of the film": 5, "relaxes to another structure in HSE06": 1}, "mean": {"r²SCAN": 262, "LAK": 270, "HSE06": 279}, "standard_deviation": {"r²SCAN": 63, "LAK": 61, "HSE06": 65}, "least": {"r²SCAN": 152, "LAK": 169, "HSE06": 170}, "most": {"r²SCAN": 376, "LAK": 378, "HSE06": 393}, "mean_by_the_atom's_neighbours,_or_for_a_hydroxyl's_H_by_its_O's": {"3 O (8 values)": {"r²SCAN": 251, "LAK": 256, "HSE06": 267}, "4 O (14 values)": {"r²SCAN": 277, "LAK": 286, "HSE06": 295}, "4 O and 1 H (3 values)": {"r²SCAN": 232, "LAK": 239, "HSE06": 247}, "5 O (5 values)": {"r²SCAN": 229, "LAK": 242, "HSE06": 245}}}, "the size of ¹¹⁵In's C_Q at the nearest metal to an H on metal at charge +1, in MHz": {"values": 9, "how_many_of_those_are_of_a_form_that": {"leaves a lasting rearrangement of the film": 3}, "mean": {"r²SCAN": 247, "LAK": 244, "HSE06": 259}, "standard_deviation": {"r²SCAN": 113, "LAK": 111, "HSE06": 118}, "least": {"r²SCAN": 111, "LAK": 110, "HSE06": 117}, "most": {"r²SCAN": 406, "LAK": 398, "HSE06": 425}, "mean_by_the_atom's_neighbours,_or_for_a_hydroxyl's_H_by_its_O's": {"4 O and 1 H (6 values)": {"r²SCAN": 279, "LAK": 277, "HSE06": 293}, "5 O and 1 H (3 values)": {"r²SCAN": 181, "LAK": 180, "HSE06": 190}}}, "the size of ¹¹⁵In's C_Q at the nearest metal to an H on metal at charge −1 (with two electrons trapped on metals), in MHz": {"values": 10, "how_many_of_those_are_of_a_form_that": {"is shallow in r²SCAN, and may ionise in a larger cell": 7, "lies over another that a wider search found at its site": 4, "is of a sort that in HSE06 is almost never as stable as charge +1, except in Ga-rich films with no In": 10, "leaves a lasting rearrangement of the film": 2}, "mean": {"r²SCAN": 290, "LAK": 288, "HSE06": 303}, "standard_deviation": {"r²SCAN": 102, "LAK": 101, "HSE06": 107}, "least": {"r²SCAN": 155, "LAK": 154, "HSE06": 165}, "most": {"r²SCAN": 420, "LAK": 415, "HSE06": 439}, "mean_by_the_atom's_neighbours,_or_for_a_hydroxyl's_H_by_its_O's": {"4 O and 1 H (6 values)": {"r²SCAN": 313, "LAK": 310, "HSE06": 328}, "5 O and 1 H (4 values)": {"r²SCAN": 256, "LAK": 254, "HSE06": 266}}}, "the size of ¹⁷O's C_Q at the most changed O within 4 Å at charge +1, in MHz": {"values": 24, "how_many_of_those_are_of_a_form_that": {"leaves a lasting rearrangement of the film": 4}, "mean": {"r²SCAN": 3.02, "LAK": 2.85, "HSE06": 3.15}, "standard_deviation": {"r²SCAN": 1.36, "LAK": 1.27, "HSE06": 1.42}, "least": {"r²SCAN": 0.62, "LAK": 0.56, "HSE06": 0.62}, "most": {"r²SCAN": 6.12, "LAK": 5.73, "HSE06": 6.37}, "mean_by_the_atom's_neighbours,_or_for_a_hydroxyl's_H_by_its_O's": {"In2GaZn (4 values)": {"r²SCAN": 2.73, "LAK": 2.6, "HSE06": 2.8}, "In2Zn2 (3 values)": {"r²SCAN": 1.47, "LAK": 1.39, "HSE06": 1.52}, "In3Ga (5 values)": {"r²SCAN": 2.25, "LAK": 2.11, "HSE06": 2.38}}}, "the size of ¹⁷O's C_Q at the most changed O within 4 Å at charge −1 (with two electrons trapped on metals), in MHz": {"values": 34, "how_many_of_those_are_of_a_form_that": {"is shallow in r²SCAN, and may ionise in a larger cell": 26, "lies over another that a wider search found at its site": 21, "is of a sort that in HSE06 is almost never as stable as charge +1, except in Ga-rich films with no In": 34, "leaves a lasting rearrangement of the film": 6, "relaxes to another structure in HSE06": 3}, "mean": {"r²SCAN": 4.0, "LAK": 3.76, "HSE06": 4.17}, "standard_deviation": {"r²SCAN": 1.29, "LAK": 1.18, "HSE06": 1.35}, "least": {"r²SCAN": 1.06, "LAK": 1.05, "HSE06": 1.17}, "most": {"r²SCAN": 6.13, "LAK": 5.73, "HSE06": 6.36}, "mean_by_the_atom's_neighbours,_or_for_a_hydroxyl's_H_by_its_O's": {"In2Ga (6 values)": {"r²SCAN": 4.92, "LAK": 4.61, "HSE06": 5.13}, "In2Zn (3 values)": {"r²SCAN": 4.74, "LAK": 4.43, "HSE06": 4.96}, "In3 (5 values)": {"r²SCAN": 5.33, "LAK": 4.94, "HSE06": 5.64}, "In3Zn (3 values)": {"r²SCAN": 2.06, "LAK": 1.97, "HSE06": 2.19}, "InGaZn (5 values)": {"r²SCAN": 4.31, "LAK": 4.05, "HSE06": 4.45}}}, "the size of ⁶⁷Zn's C_Q at a metal with a share of the trapped electrons at charge −1 (with two electrons trapped on metals), in MHz": {"values": 5, "how_many_of_those_are_of_a_form_that": {"is shallow in r²SCAN, and may ionise in a larger cell": 4, "leaves a lasting rearrangement of the film": 2, "lies over another that a wider search found at its site": 4, "is of a sort that in HSE06 is almost never as stable as charge +1, except in Ga-rich films with no In": 5, "relaxes to another structure in HSE06": 1}, "mean": {"r²SCAN": 26.5, "LAK": 27.3, "HSE06": 27.6}, "standard_deviation": {"r²SCAN": 9.5, "LAK": 9.8, "HSE06": 9.6}, "least": {"r²SCAN": 17.2, "LAK": 17.4, "HSE06": 17.8}, "most": {"r²SCAN": 42.1, "LAK": 43.4, "HSE06": 43.3}}, "the size of ⁶⁷Zn's C_Q at the nearest metal to an H on metal at charge +1, in MHz": {"values": 7, "how_many_of_those_are_of_a_form_that": {"leaves a lasting rearrangement of the film": 1}, "mean": {"r²SCAN": 21.2, "LAK": 21.6, "HSE06": 21.8}, "standard_deviation": {"r²SCAN": 5.3, "LAK": 5.3, "HSE06": 5.5}, "least": {"r²SCAN": 15.4, "LAK": 15.8, "HSE06": 16.3}, "most": {"r²SCAN": 32.1, "LAK": 32.4, "HSE06": 33.2}, "mean_by_the_atom's_neighbours,_or_for_a_hydroxyl's_H_by_its_O's": {"3 O and 1 H (4 values)": {"r²SCAN": 18.1, "LAK": 18.4, "HSE06": 18.6}, "4 O and 1 H (3 values)": {"r²SCAN": 25.4, "LAK": 25.7, "HSE06": 26.1}}}, "the size of ⁶⁷Zn's C_Q at the nearest metal to an H on metal at charge −1 (with two electrons trapped on metals), in MHz": {"values": 13, "how_many_of_those_are_of_a_form_that": {"is shallow in r²SCAN, and may ionise in a larger cell": 9, "is of a sort that in HSE06 is almost never as stable as charge +1, except in Ga-rich films with no In": 13, "leaves a lasting rearrangement of the film": 2, "lies over another that a wider search found at its site": 8}, "mean": {"r²SCAN": 21.0, "LAK": 21.4, "HSE06": 21.7}, "standard_deviation": {"r²SCAN": 8.2, "LAK": 8.3, "HSE06": 8.4}, "least": {"r²SCAN": 6.4, "LAK": 6.5, "HSE06": 6.7}, "most": {"r²SCAN": 33.2, "LAK": 34.0, "HSE06": 34.6}, "mean_by_the_atom's_neighbours,_or_for_a_hydroxyl's_H_by_its_O's": {"3 O and 1 H (9 values)": {"r²SCAN": 20.3, "LAK": 20.5, "HSE06": 20.9}, "4 O and 1 H (4 values)": {"r²SCAN": 22.8, "LAK": 23.4, "HSE06": 23.6}}}, "the size of ⁷¹Ga's C_Q at a metal with a share of the trapped electrons at charge −1 (with two electrons trapped on metals), in MHz": {"values": 21, "how_many_of_those_are_of_a_form_that": {"lies over another that a wider search found at its site": 12, "is of a sort that in HSE06 is almost never as stable as charge +1, except in Ga-rich films with no In": 21, "is shallow in r²SCAN, and may ionise in a larger cell": 13, "relaxes to another structure in HSE06": 2, "leaves a lasting rearrangement of the film": 3}, "mean": {"r²SCAN": 21.1, "LAK": 22.1, "HSE06": 22.0}, "standard_deviation": {"r²SCAN": 6.3, "LAK": 6.6, "HSE06": 6.6}, "least": {"r²SCAN": 8.4, "LAK": 8.9, "HSE06": 8.8}, "most": {"r²SCAN": 38.8, "LAK": 39.8, "HSE06": 40.1}, "mean_by_the_atom's_neighbours,_or_for_a_hydroxyl's_H_by_its_O's": {"3 O (16 values)": {"r²SCAN": 21.0, "LAK": 22.0, "HSE06": 22.0}, "4 O (3 values)": {"r²SCAN": 17.6, "LAK": 18.7, "HSE06": 18.4}}}, "the size of ⁷¹Ga's C_Q at the nearest metal to an H on metal at charge +1, in MHz": {"values": 8, "mean": {"r²SCAN": 18.5, "LAK": 18.6, "HSE06": 19.3}, "standard_deviation": {"r²SCAN": 6.5, "LAK": 6.5, "HSE06": 6.6}, "least": {"r²SCAN": 6.0, "LAK": 6.0, "HSE06": 6.3}, "most": {"r²SCAN": 26.8, "LAK": 27.0, "HSE06": 27.5}}, "the size of ⁷¹Ga's C_Q at the nearest metal to an H on metal at charge −1 (with two electrons trapped on metals), in MHz": {"values": 10, "how_many_of_those_are_of_a_form_that": {"is shallow in r²SCAN, and may ionise in a larger cell": 9, "leaves a lasting rearrangement of the film": 2, "lies over another that a wider search found at its site": 8, "is of a sort that in HSE06 is almost never as stable as charge +1, except in Ga-rich films with no In": 10, "relaxes to another structure in HSE06": 3}, "mean": {"r²SCAN": 20.5, "LAK": 20.6, "HSE06": 21.4}, "standard_deviation": {"r²SCAN": 5.4, "LAK": 5.4, "HSE06": 5.5}, "least": {"r²SCAN": 13.6, "LAK": 13.5, "HSE06": 14.2}, "most": {"r²SCAN": 27.8, "LAK": 27.9, "HSE06": 28.9}}}